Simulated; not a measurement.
{"formula": "Ag2HgSiSe4", "space_group": "I-42m", "property": "surface energy and band edges", "of": {"face": "(0 0 1)", "termination": "half a plane of Ag, with 2 Se at 1.60 Å beneath it as cut"}, "method": {"name": "r²SCAN+rVV10 on a slab, with HSE06 for the band edges that are marked so", "program": "dft", "known_error": "In our tests on ten faces, ionisation energies were on average 0.4 eV off in HSE06 and 0.8 in r²SCAN, and up to 1.1 and 1.7 too low (MgO), and seven faces' affinities 0.3 and 0.4 eV off on average, and up to 0.9 and 1.2; the surface energy is untested."}, "notes": ["The cut leaves half of one plane on each side, and a face that ends in a whole plane can have very different values.", "The cut breaks 11.8 Ag–Se (2.62 Å) bonds per nm², for the two new faces together.", "The slab is bare and stoichiometric. A learned potential (PET-OMat) chose its cut and starting positions, from which r²SCAN+rVV10 relaxed it, with its middle held. A reconstruction may have been missed.", "The remaining notes are on the crystal's structure and ground state.", "The ground state's two gaps alone don't show whether spin–orbit coupling has inverted the bands.", "r²SCAN+rVV10 puts Cu's and Ag's filled d levels too high, so such a compound's gap is typically 0.6 to 1.1 eV too narrow, and can close."], "caution": "Some of these results are doubtful; see the notes after them.", "values": {"surface_energy_J_per_m2": 0.34, "ionisation_energy_eV": 5.08, "electron_affinity_eV": 4.77, "ionisation_energy_hse06_eV": 5.41, "electron_affinity_hse06_eV": 4.47, "gap_at_face_eV": 0.31, "tensile_surface_stress_averaged_over_directions_N_per_m": 0.2, "outer_atoms_move_out_from_slab_middle_A": {"Ag": -1.3}}, "structure": {"cell": {"a": 5.823, "c": 11.99}, "sites": [["Ag", "4d", 0, 0.5, 0.25], ["Hg", "2a", 0, 0, 0], ["Si", "2b", 0, 0, 0.5], ["Se", "8i", 0.2201, 0.2201, 0.3835]], "relaxed_in": "r²SCAN+rVV10", "starting_structure": "a calculated one, made by putting other elements into a structure from the Materials Project or the Crystallography Open Database and relaxing it with the learned potential PET-OMat", "slab": {"atoms": 32, "thickness_A": 24.0, "surface_cell": {"a": 5.82, "b": 5.82, "gamma": 90.0}}}, "ground_state": {"method": "r²SCAN+rVV10", "program": "dft", "energy_above_hull_meV_per_atom": 29, "magnetic_order": "none"}, "notes_on_the_results": {"notes": ["Relaxing moves Ag atoms by up to 1.3 Å, so the values are of a face that has rearranged, and may no longer end as it was cut.", "The values leave out spin–orbit coupling, which takes the crystal's gap from 0.31 to 0.31 eV, and can move both band edges. If it inverts the bands, the real face may have states that cross the gap."]}, "run_times": {"this_property": ["The learned potential PET-OMat, first guess at the structure, which DFT may not use (8 atoms): 9 s on 4 vCPUs (AMD EPYC).", "The learned potential PET-OMat, screening and relaxations of candidate slabs, 3 runs (at most 128 atoms): from 74 s (1 face) to 6.5 min (13 faces) on 16 vCPUs, summing to 11 min.", "r²SCAN+rVV10 relaxation in a fixed cell, 6 runs (cell with vacuum): from 32 s (32 atoms, 16 k-points, 5 steps) to 3.3 min (48 atoms, 12 k-points, 11 steps) on 16 vCPUs (AMD EPYC), summing to 11 min.", "r²SCAN+rVV10 single point, 16 runs: from 16 s (32 atoms, 6 k-points, cell with vacuum) to 6.5 min (96 atoms, 25 k-points, cell with vacuum) on 16 vCPUs (AMD EPYC), summing to 23 min.", "r²SCAN+rVV10 single point, 4 runs: from 20 s (8 atoms, 150 k-points) to 49 s (16 atoms, 105 k-points) on 4 vCPUs (AMD EPYC), summing to 2.0 min.", "r²SCAN+rVV10 single point with band energies, 2 runs (cell with vacuum): 46 s (32 atoms, 25 k-points, bands at 28 k-points) and 2.3 min (48 atoms, 15 k-points, bands at 22 k-points) on 16 vCPUs (AMD EPYC).", "r²SCAN+rVV10 single point with band energies, 2 runs (8 atoms, bands at 1 k-point): 9 s (5×5×5 k-mesh) and 10 s (75 k-points) on 4 vCPUs (AMD EPYC).", "HSE06 single point with band energies (8 atoms, 75 k-points, bands at 2 k-points): 50 s on 16 vCPUs (AMD EPYC).", "HSE06 single point, 3 runs: from 35 s (8 atoms, 75 k-points) to 16 min (32 atoms, 6 k-points, cell with vacuum) on 16 vCPUs (AMD EPYC), summing to 22 min.", "Together these used 19 vCPU-hours.", "These runs were for 5 cuts of its faces together."]}}